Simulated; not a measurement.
{"formula": "NbVCu", "space_group": "P2_1/m", "property": "plasma frequency and Fermi velocity", "method": {"name": "r²SCAN", "program": "The DFT code and BoltzTraP2 26.3.1", "known_error": "In our tests on 28 metals, its plasma frequencies missed the measured ones by 13% in the median and were mostly too high, most of all in the magnets Fe and FeSn, at 1.7 and 2.6 times the measured."}, "notes": ["BoltzTraP2 interpolated the bands from 4876 irreducible k-points. The sums over the Fermi surface are at 300 K, without spin–orbit coupling, averaged over magnetic domains. The plasma frequency is Drude's, unscreened. All electrons are taken to have one mean free path λ, which isn't calculated. Correlations that make electrons heavier are left out.", "These are the figures of the magnetic order that is given, and can change much with that order."], "caution": "The crystal's structure or ground state is in some doubt; see the notes after the results.", "structure": {"cell": {"a": 2.611, "b": 4.366, "c": 7.581, "beta": 92.72}, "sites": [["Nb", "2e", 0.0063, 0.25, 0.2302], ["V", "2e", 0.6632, 0.25, 0.57], ["Cu", "2e", 0.4556, 0.25, 0.9078]], "relaxed_in": "r²SCAN", "starting_structure": "a calculated one from the Alexandria database"}, "values": {"plasma_frequency_eV": 3.32, "rms_fermi_velocity_1e5_m_per_s": 2.78, "resistivity_times_mean_free_path_1e-16_ohm_m2": 13.6, "lowest_plasma_frequency_eV": 2.68, "highest_plasma_frequency_eV": 4.27, "resistivity_times_mean_free_path_along_best_axis_1e-16_ohm_m2": 8.63, "resistivity_times_mean_free_path_along_worst_axis_1e-16_ohm_m2": 20.4}, "ground_state": {"method": "r²SCAN", "program": "dft", "energy_above_hull_meV_per_atom": 75, "magnetic_order": "antiferromagnetic"}, "notes_on_the_results": {"notes": ["The plasma frequency is 4.27 eV at 5° from the normal to the bc plane, 2.79 along b and 2.68 at 5° from c, with a root mean square of 3.32. On their own k-mesh, these sums have 0.79 states per eV and atom at the Fermi level.", "The resistivity times λ is 8.63 × 10⁻¹⁶ Ω m² at 5° from the normal to the bc plane, 17.8 along b and 20.4 at 5° from c, with a harmonic mean of 13.6.", "The remaining notes are on the crystal's structure and ground state.", "DFT often gives a metal weak moments that the real one lacks, so this one's may not be real.", "In its magnetic order, a distortion strains the crystal by up to 0.4% and shifts atoms by up to 0.01 Å, which is averaged out in the structure that is given."]}, "run_times": {"this_property": ["r²SCAN single point with band energies, 21 runs (12 atoms, 540 k-points, spin-polarised): from 28 s (bands at 217 k-points) to 3.4 min (bands at 446 k-points) on 16 vCPUs, summing to 30 min.", "BoltzTraP2, band interpolation and Boltzmann transport, 3 runs (12 atoms, 18 bands): from 5 s (217 irreducible k-points) to 16 s (1,784 irreducible k-points) on 4 vCPUs (Intel Xeon), summing to 27 s.", "BoltzTraP2, band interpolation and Boltzmann transport (12 atoms, 18 bands, 4,876 irreducible k-points): 54 s on 32 vCPUs (AMD EPYC).", "Together these used 8.4 vCPU-hours."]}}